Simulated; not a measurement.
{"formula": "MgS", "space_group": "R3m", "property": "point defect", "of": {"defect": "interstitial Li"}, "method": {"name": "r²SCAN supercell at one k-point, searched from several starting structures in PBEsol, corrected for its size, and set against HSE06's band edges", "program": "VASP 6.6.1, with our DFT code for the band edges and the permittivity, and pydefect 0.10.1 for the correction"}, "notes": ["Charges from +1 to −1 were calculated, in a supercell of 48 atoms whose images lie 10.6 Å apart. There, at one mean-value k-point, away from Γ, VASP relaxed eight defect structures with PBEsol, and then, with r²SCAN, the best at each charge that the defect held. A relaxation stops, often at its first step in the second functional, once it is predicted to gain under 4 meV more in the first or 8 meV in the second, and that gain is counted. One that runs out of steps may have up to 50 meV left. The size correction (after Kumagai and Oba) uses a static permittivity of 6.2 to 6.5 by axis.", "Aligned by the mean electrostatic potential, HSE06's valence-band top lies 0.44 eV below r²SCAN's, and its conduction-band bottom 0.04 eV below r²SCAN's, whose gap is 4.13 eV with the supercell's settings. Unless it is said below, a deep level stays put while those edges move, so its depth changes by that edge's shift.", "Only its likeliest places were calculated, so a lower one may have been missed. Only the nearest neighbours are listed, so longer bonds may be left out. HSE06 often makes so wide a gap too narrow, by a few tenths of an eV or, in the widest, by over 2 eV, so levels may lie further from one edge or both than is given, and one just inside the true gap may be missed. The edges' error also passes into the formation energies of charged states, and of those with a shallow or localised carrier.", "The remaining notes are on the crystal's structure and ground state.", "The gap in r²SCAN is typically 20 to 30% too narrow, by our tests."], "values": {"host_band_gap_eV": 4.53, "stable_charges": [1, 0], "transition_levels": [{"charges": "+1/0", "above_valence_band_eV": 4.43, "below_conduction_band_eV": 0.1, "kind": "shallow donor"}], "formation_energy_with_fermi_level_at_valence_band_top_eV": {"+1": -2.79, "0": 1.64}, "formation_energy_with_fermi_level_in_mid_gap_eV": -0.52, "growth_for_these_energies": {"favours_the_defect": "most", "chemical_potentials_from_elements_at_0_K_eV": {"Li": -0.61}, "in_equilibrium_with": ["elemental Mg", "solid Li₂S from the Materials Project"]}}, "structure": {"cell": {"a": 4.019, "c": 29.198}, "sites": [["Mg", "3a", 0, 0, 0], ["Mg", "3a", 0, 0, 0.2217], ["Mg", "3a", 0, 0, 0.4442], ["S", "3a", 0, 0, 0.084], ["S", "3a", 0, 0, 0.306], ["S", "3a", 0, 0, 0.5282]], "relaxed_in": "r²SCAN", "starting_structure": "a calculated one from the Alexandria database"}, "ground_state": {"method": "r²SCAN", "program": "our DFT code", "energy_above_hull_meV_per_atom": 26, "magnetic_order": "none"}, "notes_on_the_results": {"notes": ["The level (+1/0) is shallow: no deeper state of its electron was found by a search that began in PBEsol, and a hydrogen-like model with a calculated band mass of 0.28 free-electron masses binds it by roughly 0.097 eV.", "At a charge of +1, it has 4 S at 2.38 Å.", "From its element at 0 K, whatever else that would form, it costs 0.61 eV less.", "With the Fermi level less than 2.79 eV above the valence-band top its energy is below zero, so it would form until it had pushed the Fermi level back.", "The remaining notes are on the crystal's structure and ground state.", "The crystal lies 26 meV per atom above another structure of this formula, a measured one (COD 9008672) in space group Fm-3m."], "on_the_method": {"known_error": "This sort of defect wasn't checked systematically, but donors' levels deeper than 0.1 eV were 0.4 eV from measured ones on average, and anion vacancies' 0.6 eV; formation energies were 0.5 eV off for Schottky and Frenkel pairs, nearly all in halides, and a like calculation of neutral oxygen vacancies was 0.8 eV off."}}, "run_times": {"this_property": ["Our DFT code, r²SCAN single point (6 atoms, 100 k-points): 4 s on 4 vCPUs (AMD EPYC).", "Our DFT code, HSE06 single point with band energies (6 atoms, 49 k-points, bands at 1 k-point): 17 s on 16 vCPUs (AMD EPYC).", "Our DFT code, r²SCAN single point with band energies (6 atoms, 147 k-points, bands at 4 k-points): 5 s on 4 vCPUs (AMD EPYC).", "Our DFT code, r²SCAN DFPT Γ-point phonons, permittivity and Born charges with their ground state (6 atoms, 100 k-points, further k-points of its own for the field's response): 11 s on 16 vCPUs (AMD EPYC).", "pydefect, finite-size charge corrections, 8 runs: 1 to 2 s each on 4 vCPUs (AMD EPYC), summing to 15 s.", "Its runs, timed or not, include those on the perfect crystal, and any on an element, but not those behind its hull of competing phases."]}}